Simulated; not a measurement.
{"property": "the formation energy and dipole of a step, from a vicinal face", "crystal": "hcp Ru", "terrace": "(10-11)", "step": "the step along [1-210] (that of faces tilted towards (10-10))", "vicinal_face": "(30-32)", "PBEsol_sizes_ang": {"terraces' width": 13.38, "step's period": 2.69, "step's height": 2.04}, "series": ["The step along [1-210] (that of faces tilted towards (10-10)) on Ru(10-11), by the terraces' width", "The step along [1-210] (that of faces tilted towards (10-10)) between (10-11) terraces, on the (30-32) faces of hcp crystals, by the crystal"], "method": "Plane-wave PAW DFT in VASP 6.6.1, in r²SCAN+rVV10, PBEsol, RPBE and LDA, with the dataset Ru (made for PBE), a cutoff of 400 eV and 0.3 eV of first-order Methfessel–Paxton smearing, from which the energies are extrapolated to none. In rVV10, b is 11.95. PBEsol relaxed the atoms, keeping their symmetry, until no force passed 0.009 eV/Å, with rough real-space projectors and 24 k-points in the whole zone. Each method's energy is a single point on that structure, stretched to the method's own bulk lattice, on 112 k-points in PBEsol and as dense a mesh in the others. Each slab's energy includes a small correction for the truncation of its Ewald sum. The runs have no spin. There is no spin–orbit, zero-point or thermal term. No reconstruction was tried, though some real faces and edges have one.", "definitions": "A vicinal face is a regular staircase of terraces and steps, each one layer high. The step's energy is the face's energy less that of its terraces, for each period or length of step, so it includes the steps' interaction at this spacing. The terraces' part is read from a straight line through the energies of relaxed flat slabs of 4 to 13 layers, whose single points have 840 k-points, at as many Ru atoms for the area projected on the terrace. That fit, and the mean that gives the terrace's work function, weight the thicker slabs more. A layer is a close pair of atomic planes, and the terrace ends in a whole pair. No rotation maps this terrace onto itself, so of two steps that descend opposite ways along its mirror line, only the sum of the energies is free of convention. Each one's own depends on our counting the terraces' area by perpendicular projection. The edge can end at different rows of atoms, and 2 such endings are given, from the lowest in PBEsol up. The dipole is the fall in the work function from the flat terrace's, times the face's area for each period of step and the vacuum's permittivity, and is positive with its positive end outward. Each slab was cut from the bulk crystal with a centre of inversion, so that its two faces are alike, and no atom is held. Lengths are in Å, and atoms are listed from the outermost in. Neighbours are those within 3.15 Å as cut. An atom's move and the mean change in its distances to them are from the slab as cut. Its d centre is the mean energy of its filled d states, relative to the Fermi level.", "known_errors": "This method missed our check against 13 measured step energies, some of which are free energies at high temperature. r²SCAN+rVV10's median error was 17% (PBEsol 11%, LDA 14%, RPBE 41%), within our mark of 20%, but only 61% of clearly different pairs came in the right order, where we asked for 80%. Its eight values on Cu, Ag, Pt and Pb were all within 20%, and two on TiN(100) within 31%. On Nb(110) it was five times the measured value, whose surface probably held oxygen. Its dipoles were 28% under the measured one on Cu(111), and 76% under on Pt(111). In PBEsol tests, steps' energies on Cu(111), Cu(100), Ru(0001), Mo(110) and Ir(111) stayed within ±1.5% in slabs 16 to 24 Å thick. Al's were up to 17% higher at 18 Å than at 24 Å with a denser k-mesh and wider smearing, and their dipoles were up to 3.5 times as large, or of the other sign. From 24 to 36 Å, four of Al's then stayed within ±3%, though their dipoles still moved by 10 to 28%. One on Ir(110) varied by ±9% from 18 to 30 Å, one on Pb(100) by ±10% from 18 to 24 Å, and one on Pb(111) by ±13% from 18 to 36 Å. On wide terraces of Cu and Ag, a k-mesh 1.7 times as dense each way moved them by 1 to 3%. Relaxing in each method moved those on Cu, Ru, Mo and TiN(100) by at most 0.5%. None of 13 steps found a lower structure when shaken in a cell twice as long.", "endings": [{"ending": "the first, in which the atom with fewest neighbours is Ru, with 8", "step_energy_meV_per_period": {"r²SCAN+rVV10": 309, "PBEsol": 300, "RPBE": 248, "LDA": 311}, "step_energy_meV_per_ang": {"r²SCAN+rVV10": 114.2, "PBEsol": 111.8, "RPBE": 90.9, "LDA": 116.4}, "agreement": "The methods agree on its sign, and their range is 22% of their mean.", "changes_in_PBEsol's_energy_per_period_in_numerical_checks": {"a slab about 13 Å thick in place of 18": "-3 meV (1%)", "a k-mesh about 1.25 times as coarse each way": "-2 meV (1%)", "the two flat slabs of the nearest thicknesses in place of the line through all": "+4 meV (1%)"}, "trial_with_spin": "In r²SCAN+rVV10, on the relaxation's k-mesh and begun with 1 μB on each transition-metal atom, the thinner slab kept no moment over 0.05 μB.", "vicinal_face's_surface_energy_J_per_m2": {"r²SCAN+rVV10": 3.606, "PBEsol": 3.448, "RPBE": 2.749, "LDA": 3.621}, "vicinal_face's_work_function_eV": {"r²SCAN+rVV10": 4.98, "PBEsol": 5.0, "RPBE": 4.7, "LDA": 5.24}, "step_dipole_debye_per_period": {"r²SCAN+rVV10": 0.06, "PBEsol": 0.054, "RPBE": 0.048, "LDA": 0.052}, "change_in_PBEsol's_dipole_on_the_thinner_slab": "+0.001 debye (2%)", "in_PBEsol": {"missing_neighbours_per_period_beyond_the_terraces'": 0.62, "estimate_from_the_terrace's_energy_and_square_roots_of_neighbour_counts_meV_per_period": 229, "fall_in_the_step's_energy_by_relaxation_meV_per_period": -2, "slab": {"face": "(30-32)", "atoms": {"Ru": 48}, "thickness_in_the_terrace's_layers": 8.7, "cell_ang": [[2.687, 0.0, 0.0], [0.0, 13.531, 0.0], [0.0, 0.0, 28.8]], "upper_face's_atoms_that_lack_neighbours": ["Ru at 0.00 8.66 22.66; 8 neighbours; moved by +0.00 -0.04 -0.11; bonds -1.5%; d centre -2.61 eV", "Ru at 1.34 6.45 22.65; 8 neighbours; moved by +0.00 +0.00 -0.13; bonds -1.7%; d centre -2.67 eV", "Ru at 1.34 3.90 21.98; 9 neighbours; moved by +0.00 -0.02 -0.07; bonds -1.0%; d centre -2.72 eV", "Ru at 0.00 1.70 21.94; 8 neighbours; moved by +0.00 +0.02 -0.11; bonds -1.7%; d centre -2.64 eV", "Ru at 1.34 10.45 21.31; 10 neighbours; moved by +0.00 +0.02 +0.00; bonds -0.5%; d centre -2.97 eV", "Ru at 0.00 12.67 21.28; 9 neighbours; moved by +0.00 -0.02 -0.04; bonds -0.8%; d centre -2.74 eV"]}}}, {"ending": "the second, in which the atom with fewest neighbours is Ru, with 6", "step_energy_meV_per_period": {"r²SCAN+rVV10": 808, "PBEsol": 816, "RPBE": 669, "LDA": 852}, "step_energy_meV_per_ang": {"r²SCAN+rVV10": 299.0, "PBEsol": 303.7, "RPBE": 245.4, "LDA": 318.5}, "agreement": "The methods agree on its sign, and their range is 23% of their mean.", "changes_in_PBEsol's_energy_per_period_in_numerical_checks": {"a slab about 13 Å thick in place of 18": "+0 meV (0%)", "a k-mesh about 1.25 times as coarse each way": "-2 meV (0%)", "the two flat slabs of the nearest thicknesses in place of the line through all": "+4 meV (0%)"}, "trial_with_spin": "In r²SCAN+rVV10, on the relaxation's k-mesh and begun with 1 μB on each transition-metal atom, the thinner slab kept up to 0.94 μB on an atom, and changed in energy by -20 meV for each period of step, with its terrace and all that lies beneath.", "vicinal_face's_surface_energy_J_per_m2": {"r²SCAN+rVV10": 3.824, "PBEsol": 3.676, "RPBE": 2.93, "LDA": 3.861}, "vicinal_face's_work_function_eV": {"r²SCAN+rVV10": 4.72, "PBEsol": 4.75, "RPBE": 4.46, "LDA": 5.0}, "step_dipole_debye_per_period": {"r²SCAN+rVV10": 0.315, "PBEsol": 0.297, "RPBE": 0.285, "LDA": 0.285}, "change_in_PBEsol's_dipole_on_the_thinner_slab": "+0.004 debye (1%)", "in_PBEsol": {"missing_neighbours_per_period_beyond_the_terraces'": 2.62, "estimate_from_the_terrace's_energy_and_square_roots_of_neighbour_counts_meV_per_period": 1166, "fall_in_the_step's_energy_by_relaxation_meV_per_period": 81, "slab": {"face": "(30-32)", "atoms": {"Ru": 48}, "thickness_in_the_terrace's_layers": 8.7, "cell_ang": [[2.687, 0.0, 0.0], [0.0, 13.531, 0.0], [0.0, 0.0, 29.5]], "upper_face's_atoms_that_lack_neighbours": ["Ru at 2.02 8.75 23.35; 6 neighbours; moved by +0.00 -0.09 -0.14; bonds -2.7%; d centre -2.33 eV", "Ru at 2.02 6.30 22.69; 9 neighbours; moved by +0.00 -0.02 -0.07; bonds -1.3%; d centre -2.85 eV", "Ru at 0.67 4.08 22.65; 8 neighbours; moved by +0.00 +0.02 -0.11; bonds -1.6%; d centre -2.61 eV", "Ru at 0.67 1.52 21.99; 9 neighbours; moved by +0.00 -0.02 -0.04; bonds -0.9%; d centre -2.71 eV", "Ru at 2.02 12.85 21.93; 8 neighbours; moved by +0.00 +0.04 -0.10; bonds -1.7%; d centre -2.65 eV", "Ru at 2.02 10.26 21.33; 10 neighbours; moved by +0.00 -0.03 +0.02; bonds -0.5%; d centre -2.97 eV"]}}}], "terrace's_surface_energy_J_per_m2": {"r²SCAN+rVV10": 3.511, "PBEsol": 3.354, "RPBE": 2.674, "LDA": 3.523}, "terrace's_work_function_eV": {"r²SCAN+rVV10": 5.04, "PBEsol": 5.06, "RPBE": 4.74, "LDA": 5.3}, "bulk_lattices_ang": {"r²SCAN+rVV10": {"a": 2.701, "c": 4.253}, "PBEsol": {"a": 2.687, "c": 4.235}, "RPBE": {"a": 2.728, "c": 4.299}, "LDA": {"a": 2.675, "c": 4.219}}, "doubts": ["Some of these results are doubtful; see the notes after them."], "notes_on_the_results": {"doubts": ["Of the second ending: In r²SCAN+rVV10, spin lowers the thinner slab by 20 meV for each period of step, so that method's values, which are without spin, aren't of its lowest state. The other methods weren't tried with spin."]}, "run_times": ["r²SCAN+rVV10 fit of a bulk lattice, in VASP (2 atoms): 517 s on 16 vCPUs (AMD EPYC).", "PBEsol fit of a bulk lattice, in VASP (2 atoms): 189 s on 16 vCPUs (AMD EPYC).", "RPBE fit of a bulk lattice, in VASP (2 atoms): 158 s on 16 vCPUs (AMD EPYC).", "LDA fit of a bulk lattice, in VASP (2 atoms): 156 s on 16 vCPUs (AMD EPYC).", "PBEsol relaxation of a slab, in VASP, 4 runs (36 to 48 atoms): 460 to 1,352 s each on 32 vCPUs (AMD EPYC).", "r²SCAN+rVV10 single point of a slab, in VASP, 5 runs (36 to 48 atoms): 216 to 7,068 s each on 32 vCPUs (AMD EPYC, Intel Xeon).", "PBEsol relaxation of a slab, in VASP, 10 runs (8 to 26 atoms): 189 to 5,032 s each on 16 vCPUs (AMD EPYC).", "r²SCAN+rVV10 single point of a slab, in VASP, 10 runs (8 to 26 atoms): 533 to 5,317 s each on 16 vCPUs (AMD EPYC, Intel Xeon).", "PBEsol single point of a slab, in VASP, 6 runs (36 to 48 atoms): 805 to 1,409 s each on 32 vCPUs (AMD EPYC).", "PBEsol single point of a slab, in VASP, 10 runs (8 to 26 atoms): 205 to 2,542 s each on 16 vCPUs (AMD EPYC).", "RPBE single point of a slab, in VASP, 2 runs (48 atoms): 1,303 to 1,486 s each on 32 vCPUs (AMD EPYC).", "RPBE single point of a slab, in VASP, 10 runs (8 to 26 atoms): 185 to 3,189 s each on 16 vCPUs (AMD EPYC, Intel Xeon).", "LDA single point of a slab, in VASP, 2 runs (48 atoms): 1,268 to 2,058 s each on 32 vCPUs (AMD EPYC).", "LDA single point of a slab, in VASP, 10 runs (8 to 26 atoms): 128 to 3,159 s each on 16 vCPUs (AMD EPYC)."]}